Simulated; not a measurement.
{"material": "rutile TiO₂ with 2 Zn for Ti and 2 O vacancies in 8 formula units, in the lowest arrangement found, stress-free", "wanted": "its permittivity, soft modes and gap, as a capacitor's dielectric", "series": ["rutile TiO₂ with 2 M for Ti and 2 O vacancies in 8 formula units, in the lowest arrangement found, stress-free: M changes", "rutile TiO₂ with n times 1 Zn for Ti and 1 O vacancy, in the lowest arrangement found, stress-free: the share changes"], "method": "Plane-wave PAW DFT in VASP 6.6.1 (a patched build, r10 and r13), at 0 K and without spin, in a neutral periodic cell, Ti₆Zn₂O₁₄. It has a cutoff of 600 eV, mostly the GW potentials, a correction for Pulay stress, and 16 k-points, moved a quarter of a step off Γ. The learned potential PET-MAD relaxed all 96 distinct arrangements of the added and missing atoms. It then searched for distortions from 222 shaken starts, and PBEsol relaxed its lowest 2 minima and went on from the lowest. The arrangements had two searches, of which the second and longer favoured symmetric ones, and replaced the first only if PBEsol put it 3 meV per formula unit lower. As the cell repeats, its added Zn atoms form endless rows of sites under 4.7 Å apart. Each functional relaxed the atoms and the lattice itself, and went on downhill wherever a vibration at Γ was unstable, alone or with a strain, whose stiffness was taken from the learned potential. So only distortions with this cell's period were tried. Force constants are by central differences: along all 63 directions in PBEsol, and along the soft and polar ones (14 in r²SCAN+rVV10 and 19 in the LDA) in the others, with PBEsol's between the rest. Optical permittivities and Born charges are by perturbation theory, which VASP doesn't have for meta-GGAs. So each permittivity that is labelled r²SCAN+rVV10 has that functional's structure and forces, but PBEsol's optical part and Born charges on that structure. For fields of 1 MV/cm, the atoms are relaxed at fixed strain under the field's forces on their zero-field Born charges, with the symmetry that the field leaves. Gaps are on a finer mesh through Γ. A hybrid's is for the r²SCAN+rVV10 structure, as PBEsol's gap there plus the hybrid's change from it on a coarse mesh. The dielectric-dependent hybrid is PBE0 with its share of exact exchange set to 1 over PBEsol's mean optical permittivity there. In r²SCAN+rVV10 the force on an atom of Zn has a numerical ripple as it crosses the real-space grid. That was measured by sliding the whole crystal rigidly, at one k-point, and taken off the force constants, though some of it remains in the structure and in the values in a field. ", "definitions": "Permittivities are relative and at fixed strain, for one domain with classical ions at 0 K, and have no part from moving walls, hopping defects or carriers. a, b and c are the conventional axes of the ideal rutile structure, as this cell deforms them. Where it shears them, values along a, b and c are along the three perpendicular directions that lie nearest to them. A mean is a third of the trace. A numerical range is for every force constant being 0.1 eV/Å² stiffer or softer, and a permittivity is given as over a value where a direction that carries a dipole is too flat to resolve. The permittivity between two fields is the change in electric displacement over the change in field, each applied to the relaxed cell. An axis's soft mode is the lowest transverse vibration that gives at least a tenth of the ions' permittivity along it, or else the one that gives most. Where several give about a tenth, a slight change in the forces can change which that is. A negative frequency is an imaginary one. A polar distortion is one that allows a polarisation which the ions on their ideal sites wouldn't, and may be only a dopant's off-centring. Shifts are from the nearest ideal sites, less the anions' mean shift. Their polarisation has no part from the electrons, and includes that of the atoms that move around a dopant or vacancy, which isn't ferroelectricity. Space groups hold within 0.012 Å, and coordinations are Hoppe's effective ones. A cell's framework is the bonds of the cations on Ti's sites, up to 1.3 times each one's mean length. The cell counts as its phase while it keeps most of the ideal framework's bonds, gains few others, and keeps roughly its shape, so it may be tilted, distorted, or rebuilt around a dopant.", "known_errors": ["Against measurements, where the first method is judged by marks that were set beforehand. In these checks alone, a cell with any polar distortion counts as having a 1/ε of 0, since none of the measured crystals is ferroelectric.", "1/ε of rutile, anatase, SnO₂ and GeO₂ at room temperature, in r²SCAN+rVV10, PBEsol and the LDA: 7 values are off by a mean 27%, 31% and 21%, or with signs −23%, −31% and −19% (mark 20%). That misses.", "1/ε of rutile, titanates and BaZrO₃ under 50 K, in r²SCAN+rVV10, PBEsol and the LDA: 6 values are off by a mean 32%, 49% and 31%, or with signs −27%, −49% and −2.7% (mark 20%). That misses.", "1/ε between undoped oxides or their axes, in r²SCAN+rVV10, PBEsol and the LDA: 20 changes are off by 23%, 24% and 26% of their mean size (mark 50%); the sign is right in 20, 20 and 20 of 20 (mark 80%). That passes. Scored again afterwards, with each polar cell's own permittivity: 20 changes are off by 24%, 26% and 26% of their mean size; the sign is right in 20, 19 and 20 of 20.", "1/ε with doping or alloying, in rutile, perovskites and MgO, where Al in rutile has only a sign, in r²SCAN+rVV10, PBEsol and the LDA: 7 changes are off by 132%, 122% and 136% of their mean size (mark 50%); the sign is right in 8, 5 and 7 of 10 (mark 80%). That misses. Scored again afterwards, with each polar cell's own permittivity: 7 changes are off by 62%, 72% and 63% of their mean size; the sign is right in 8, 6 and 7 of 10.", "SrTiO₃'s permittivity between ±1 MV/cm at room temperature, from a fit that is probably extrapolated, and which of two directions in rutile a field lowers more, in r²SCAN+rVV10, PBEsol and the LDA: 1 value is off by 39%, 54% and 17%, or with signs 39%, 54% and 17% (mark 30%); the sign is right in 1, 1 and 1 of 1 (mark 100%). That misses.", "Undoped oxides' soft modes at room temperature, in r²SCAN+rVV10, PBEsol and the LDA: 11 values are off by a mean 17%, 27% and 15%, or with signs −14%, −27% and −9% (mark 15%). That misses.", "Undoped oxides' lattice constants at room temperature, in r²SCAN+rVV10, PBEsol and the LDA: 12 values are off by a mean 0.2%, 0.3% and 1.2%, or with signs −0.2%, −0.3% and −1.2% (mark 0.5%). That passes.", "Undoped oxides' optical permittivity, which for the first method is PBEsol's on its structure, in r²SCAN+rVV10, PBEsol and the LDA: 7 values are off by a mean 15%, 16% and 15%, or with signs 15%, 16% and 15% (mark 10%). That misses.", "Undoped oxides' gaps, mostly optical ones, in HSE06, the dielectric-dependent hybrid, r²SCAN+rVV10, PBEsol and the LDA: 18 values are off by a mean 8%, 6%, 29%, 42% and 40%, or with signs −2.6%, 3.0%, −29%, −42% and −40% (mark 10%); 11 changes are off by 38%, 20%, 38%, 48% and 43% of their mean size (mark 50%); the sign is right in 10, 11, 10, 9 and 10 of 11 (mark 80%). That passes.", "Undoped rutile TiO₂ is much too soft here. Its permittivity in r²SCAN+rVV10 is about 270 along a and 440 along c, against a measured 90 and 167 at room temperature, and 115 and 251 at 4 K (Samara and Peercy). So it probably turns polar too readily with strain or dopants. In PBEsol even the stress-free crystal distorts, by its vibration at (½, ½, ¼), which the real one doesn't.", "A ferroelectric cell's permittivity is that of one frozen domain. So a dopant or strain that makes it more polar can lower it here, and yet raise it at room temperature, by bringing the Curie point nearer. No such permittivity has a check against measurements.", "A finer k-mesh moved a soft mode's force constant by up to 0.1 eV/Å² in rutile, anatase and SrTiO₃, which is about 3% of a permittivity of 100, and 30% of one of 1,000. Equivalent axes can differ by as much. Four cases were repeated whole on finer meshes, which moved their gaps by under 1%.", "In the first 63 repeats in Quantum ESPRESSO, with other potentials, PBEsol's 1/ε differed by a median 3%. Soft crystals differed more: KTaO₃'s permittivity was about 330 here and 2,500 there, and BaO's 109 and 75.", "A doped cell is one arrangement, and not an average over them. So the arrangement, and the cell's shape, can decide the sign of a change, and of a trend with the share.", "The learned potential slightly favours polar forms. Of the first 135 cells that were searched again from another seed, two ended lower, by 1 and 4 meV per formula unit. "], "doubts": ["Some of these results are doubtful; see the notes after them."], "static_permittivity_along_a_b_c": {"r²SCAN+rVV10": [36.2, 35.8, 25.4], "PBEsol": [37.1, 36.7, 25.7], "LDA": [34.2, 33.8, 24.7]}, "mean_static_permittivity": {"r²SCAN+rVV10": 32.5, "PBEsol": 33.2, "LDA": 30.9}, "principal_static_permittivities": {"r²SCAN+rVV10": [23.9, 35.3, 38.2], "PBEsol": [24.0, 36.6, 38.9], "LDA": [23.5, 33.8, 35.4]}, "optical_permittivity_along_a_b_c": {"PBEsol on the r²SCAN+rVV10 structure": [5.68, 5.66, 6.16], "PBEsol": [5.63, 5.6, 6.09], "LDA": [5.74, 5.71, 6.2]}, "along a (the most polarisable axis in PBEsol)": {"static_permittivity's_numerical_range": {"r²SCAN+rVV10": [35.4, 37.0], "PBEsol": [36.2, 38.0], "LDA": [33.6, 34.9]}, "permittivity_between_fields_of_±1_MV_per_cm": {"r²SCAN+rVV10": 36.5, "PBEsol": 36.8, "LDA": 34.1}, "polarisation_gained_in_each_field_uC_per_cm2": {"r²SCAN+rVV10": [3.1, 3.19], "PBEsol": [3.15, 3.2], "LDA": [2.92, 2.95]}, "energy_stored_in_each_field_J_per_cm3": {"r²SCAN+rVV10": [1.52, 1.62], "PBEsol": [1.56, 1.59], "LDA": [1.45, 1.47]}}, "soft_mode_along_a_b_c_per_cm": {"r²SCAN+rVV10": [105, 152, 391], "PBEsol": [190, 146, 377], "LDA": [194, 275, 389]}, "its_share_of_the_ions'_permittivity": {"r²SCAN+rVV10": [0.12, 0.17, 0.2], "PBEsol": [0.11, 0.14, 0.12], "LDA": [0.11, 0.17, 0.14]}, "the_cell's_lowest_and_highest_optical_vibration_per_cm": {"PBEsol": [75, 854]}, "gap_eV": {"r²SCAN+rVV10": 2.89, "PBEsol": 2.52, "LDA": 2.49, "HSE06": 4.11, "dielectric-dependent hybrid": 4.1}, "dielectric-dependent_hybrid's_share_of_exact_exchange": 0.171, "space_group": {"r²SCAN+rVV10": "P1, whose arrangement is itself polar", "PBEsol": "P1, whose arrangement is itself polar", "LDA": "P1, whose arrangement is itself polar"}, "a_b_c_A": {"r²SCAN+rVV10": [4.577, 4.636, 3.022], "PBEsol": [4.597, 4.651, 3.008], "LDA": [4.55, 4.603, 2.984]}, "angles_deg": {"r²SCAN+rVV10": [90.5, 91.1, 89.3], "PBEsol": [90.5, 91.2, 89.2], "LDA": [90.6, 91.2, 89.2]}, "volume_per_formula_unit_A3": {"r²SCAN+rVV10": 32.04, "PBEsol": 32.15, "LDA": 31.24}, "mean_polar_shift_of_Ti_along_a_b_c_A": {"r²SCAN+rVV10": [0.001, -0.113, 0.131], "PBEsol": [-0.003, -0.117, 0.138], "LDA": [-0.004, -0.117, 0.129]}, "polarisation_of_the_ions'_shifts_by_formal_charges_uC_per_cm2": {"r²SCAN+rVV10": 19.2, "PBEsol": 20.2, "LDA": 19.6}, "what_explains_them_in_r²SCAN+rVV10": {"by_element": {"Zn": {"mean_bond_A": 1.993, "shortest_bond_A": 1.876, "coordination": 4.3, "largest_shift_A": 0.53, "mean_PBEsol_born_charge_along_a_b_c_e": [1.93, 1.98, 2.67]}, "Ti": {"mean_bond_A": 1.907, "shortest_bond_A": 1.734, "coordination": 5.0, "largest_shift_A": 0.32, "mean_PBEsol_born_charge_along_a_b_c_e": [5.5, 5.46, 5.81]}, "O": {"largest_shift_A": 0.56, "mean_PBEsol_born_charge_along_a_b_c_e": [-2.63, -2.62, -2.87]}}, "framework's_bonds": {"ideal": 42, "lost": 0, "new": 0}, "cations_on_the_sites_beside_each_anion_vacancy": ["Ti Zn Zn", "Ti Ti Zn"], "valence_edge": {"over_the_mean_potential_at_the_oxygen_cores_eV": 122.55, "elements'_shares": {"O": 0.97}}, "conduction_edge": {"over_the_mean_potential_at_the_oxygen_cores_eV": 125.44, "elements'_shares": {"Ti": 0.94, "O": 0.06}}}, "changes": {"from": "rutile TiO₂, stress-free", "1000 over the mean static permittivity": {"r²SCAN+rVV10": 27.7, "PBEsol": 28.1, "LDA": 28.3, "methods_agree_on_the_sign": "yes"}, "the permittivity between fields of ±1 MV/cm along the most polarisable axis": {"r²SCAN+rVV10": -267.5, "PBEsol": -378.2, "LDA": -237.9, "methods_agree_on_the_sign": "yes"}, "the gap, in eV": {"r²SCAN+rVV10": 0.68, "PBEsol": 0.65, "LDA": 0.65, "HSE06": 0.71, "dielectric-dependent hybrid": 1.1, "methods_agree_on_the_sign": "yes"}}, "r²SCAN+rVV10_structure": {"cell_A": [[4.605, 4.664, -0.067], [4.547, -4.607, -0.025], [-4.517, -0.001, -5.997]], "fractional_positions": {"Zn": "0.3776 0.7990 0.7626; 0.5879 0.5247 0.0285", "Ti": "0.1272 0.6680 0.2982; 0.8319 0.3587 0.7091; 0.2152 0.2586 0.4662; 0.6150 0.1219 0.2178; 0.9990 0.9878 0.9729; 0.7147 0.7527 0.4831", "O": "0.3531 0.4933 0.7615; 0.0363 0.7532 0.4998; 0.4451 0.7598 0.5140; 0.1347 0.3369 0.2488; 0.1338 0.9403 0.2560; 0.8791 0.0783 0.7489; 0.8768 0.6820 0.7489; 0.5415 0.2558 0.5083; 0.9310 0.2499 0.4871; 0.6188 0.4346 0.2564; 0.3004 0.0050 0.9997; 0.7128 0.0056 0.0099; 0.6226 0.8452 0.2668; 0.8753 0.5089 0.0057"}}, "notes_on_the_results": {"doubts": ["From some starts the learned potential relaxed the rutile cell into another structure, which it put about 135 meV per formula unit lower, so that cell is probably only metastable.", "In r²SCAN+rVV10, PBEsol and the LDA the cell is polar, so its permittivity may be a frozen ferroelectric's, and far from that at room temperature."]}, "run_times": ["a search with the learned potential PET-MAD, 4 runs (22 atoms): 213 to 337 s each on 16 vCPUs (AMD EPYC, Intel Xeon).", "a search with the learned potential PET-MAD, 4 runs (22 atoms): 190 to 418 s each on 32 vCPUs (AMD EPYC, Intel Xeon).", "PBEsol relaxation in VASP, 16 runs (22 atoms): 72 to 454 s each on 16 vCPUs (AMD EPYC, Intel Xeon).", "PBEsol forces on displaced atoms in VASP, 12 runs (22 atoms): 705 to 1,285 s each on 16 vCPUs (AMD EPYC, Intel Xeon).", "r²SCAN+rVV10 relaxation in VASP, 11 runs (22 atoms): 458 to 1,407 s each on 16 vCPUs (AMD EPYC, Intel Xeon).", "PBEsol permittivity and Born charges by perturbation theory in VASP, 3 runs (22 atoms): 674 to 1,032 s each on 16 vCPUs (AMD EPYC, Intel Xeon).", "r²SCAN+rVV10 forces on displaced atoms in VASP, 9 runs (22 atoms): 673 to 1,372 s each on 16 vCPUs (AMD EPYC, Intel Xeon).", "r²SCAN+rVV10 forces on a crystal that slides across the grid in VASP, 4 runs (22 atoms): 653 to 1,142 s each on 16 vCPUs (AMD EPYC).", "LDA relaxation in VASP, 9 runs (22 atoms): 59 to 636 s each on 16 vCPUs (AMD EPYC, Intel Xeon).", "LDA forces on displaced atoms in VASP, 9 runs (22 atoms): 134 to 1,030 s each on 16 vCPUs (AMD EPYC, Intel Xeon).", "r²SCAN+rVV10 relaxation under constant forces in VASP, 2 runs (22 atoms): 1,223 to 1,356 s each on 16 vCPUs (AMD EPYC).", "r²SCAN+rVV10 levels on a fine mesh in VASP (22 atoms): 509 s on 16 vCPUs (AMD EPYC).", "PBEsol relaxation under constant forces in VASP, 2 runs (22 atoms): 260 to 292 s each on 16 vCPUs (AMD EPYC).", "PBEsol levels on a fine mesh in VASP, 7 runs (22 atoms): 196 to 370 s each on 16 vCPUs (AMD EPYC, Intel Xeon).", "LDA permittivity and Born charges by perturbation theory in VASP (22 atoms): 1,054 s on 16 vCPUs (AMD EPYC).", "LDA relaxation under constant forces in VASP, 2 runs (22 atoms): 220 to 221 s each on 16 vCPUs (AMD EPYC).", "LDA levels on a fine mesh in VASP (22 atoms): 274 s on 16 vCPUs (AMD EPYC).", "HSE06 single point in VASP, 6 runs (22 atoms): 444 to 669 s each on 32 vCPUs (AMD EPYC, Intel Xeon).", "dielectric-dependent hybrid single point in VASP (22 atoms): 503 s on 32 vCPUs (AMD EPYC).", "a relaxation with the learned potential PET-MAD, 4 runs (22 atoms): 33 to 45 s each on 8 vCPUs (AMD EPYC, Intel Xeon)."]}